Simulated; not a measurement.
{"formula": "LiZrNiGa", "space_group": "F-43m", "property": "band gap", "method": {"name": "HSE06, without phonons or spin–orbit coupling, but for the values that name the coupling", "program": "dft", "known_error": "In our tests on eight compounds of Cr, Fe, Co or Ni without moments, HSE06's gap was always wider than the measured one, by 0.5 to 2.3 eV, about as much as it lay above plain r²SCAN's."}, "notes": ["HSE06's band edges were sought on its k-mesh, at points where the ground state's bands lie at or near their edges, and where its own levels pointed to a narrower gap. So a place that symmetry doesn't fix is usually taken from those bands, and is only rough.", "Coordinates of k are in the reciprocal axes of the conventional cell."], "values": {"band_gap_eV": 1.14, "gap_type": "indirect", "valence_top_at": "near k = (0.33, 0.33, 0)", "conduction_bottom_at": "near k = (0.83, 0, 0)", "least_direct_gap_eV": 1.53, "least_direct_gap_at": "X", "band_gap_with_spin_orbit_eV": 1.1}, "structure": {"cell": {"a": 6.077}, "sites": [["Li", "4a", 0, 0, 0], ["Zr", "4c", 0.25, 0.25, 0.25], ["Ni", "4b", 0.5, 0.5, 0.5], ["Ga", "4d", 0.75, 0.75, 0.75]], "relaxed_in": "r²SCAN", "starting_structure": "a calculated one from the Alexandria database"}, "ground_state": {"method": "r²SCAN", "program": "dft", "energy_above_hull_meV_per_atom": 0, "band_gap_eV": 1.02, "magnetic_order": "none"}, "notes_on_the_results": {"notes": ["The gap with spin–orbit coupling is HSE06's, less the 0.04 eV that the coupling takes from the gap in r²SCAN on this structure."]}, "run_times": {"this_property": ["HSE06 single point with band energies (4 atoms, 7×7×7 k-mesh, bands at 5 k-points): 20 s on 16 vCPUs (Intel Xeon).", "r²SCAN+SOC single point with band energies (4 atoms, 6×6×6 k-mesh, with a search for the band edges over many further k-points): 16 s on 4 vCPUs (Intel Xeon).", "Together these used 6.4 vCPU-minutes.", "Of these, the runs added for a study of the band edges with spin–orbit coupling (methods run: r²SCAN+SOC) used 64 vCPU-seconds.", "A calculation may also rest on runs that weren't added for it."]}}